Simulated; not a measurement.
{"formula": "FeNi", "space_group": "Cm", "property": "magnetic ground state among collinear orders", "method": {"name": "r²SCAN", "program": "dft", "known_error": "On metals of V to Ni other than oxides and halides in our tests, it told rightly whether a magnet has a net moment or is an antiferromagnet in 82 of 96, made strong magnets' net moments 14% too large on average, and gave moments to 13 of 22 that have no magnetic order. Its competing phases and elements may have used any of our builds. Put on one zero, their energies agreed within 0.13 meV per atom in nine of ten, but about one magnetic run in fifty ended in another state."}, "notes": ["The moments are spins alone, and a site's is that within a sphere whose radius is about 0.4 of its atom's shortest bond.", "A label such as Fe1 counts that element's sites, in the structure's order.", "Moments that are too large can reverse the polarisation's sign, as they do in iron.", "r²SCAN puts the magnetic metals Cr, Fe and Co too low in energy beside many of their compounds, so one that has been made can seem unstable, most of all where that element is among its competing phases.", "In our tests r²SCAN made most magnetic metals' net moments too large, a few by over half. A weak moment can be several times too large, and even a large one may not be real."], "caution": "Some of these results are doubtful; see the notes after them.", "values": {"magnetic_order": "ferromagnetic", "kind_of_order_is_decided_in_this_method": true, "net_moment_μB_per_formula_unit": 3.58, "magnetisation_T": 1.85, "site_moments_μB": {"Fe1": 3.0, "Fe2": 2.97, "Fe3": 2.93, "Ni1": 0.76, "Ni2": 0.81, "Ni3": 0.82}, "spin_polarisation_at_fermi_level_percent": -63, "list_of_orders": [{"order": "parallel spins", "energy_meV_per_magnetic_atom": 0}, {"order": "spins opposed in none of the Fe2–Fe3 pairs at 2.50 Å, none of the Fe1–Fe3 pairs at 2.60 Å, all of the Fe1–Fe2 pairs at 2.61 Å and none of the Fe1–Fe3 pairs at 3.38 Å", "energy_meV_per_magnetic_atom": 65}, {"order": "spins opposed in none of the Fe2–Fe3 pairs at 2.50 Å, none of the Fe1–Fe3 pairs at 2.60 Å, none of the Fe1–Fe2 pairs at 2.61 Å and all of the Fe1–Fe3 pairs at 3.38 Å", "energy_meV_per_magnetic_atom": 78}, {"order": "spins opposed in all of the Fe2–Fe3 pairs at 2.50 Å, none of the Fe1–Fe3 pairs at 2.60 Å, none of the Fe1–Fe2 pairs at 2.61 Å and none of the Fe1–Fe3 pairs at 3.38 Å", "energy_meV_per_magnetic_atom": 107}]}, "measured": ["Measured on Ni50Fe50 (fcc, Fm-3m): saturation magnetisation 1.6 T.", "Measured on Ni50Fe50 (Fm-3m): saturation magnetisation 1.6 T (nominal composition, typical value).", "Measured on Fe0.5Ni0.5 (alloy, Fm-3m): saturation moment per atom 1.69 μB (experimental value quoted from Swartzendruber et al.).", "Measured on Fe0.5Ni0.5 (alloy, Fm-3m): saturation moment per atom 1.56 μB (single crystal, 300 K, disordered, volume magnetization)."], "structure": {"cell": {"a": 9.415, "b": 2.54, "c": 5.909, "beta": 106.93}, "sites": [["Fe", "2a", 0, 0, 0], ["Fe", "2a", 0.0505, 0, 0.5875], ["Fe", "2a", 0.3688, 0, 0.2666], ["Ni", "2a", 0.3337, 0, 0.6665], ["Ni", "2a", 0.6601, 0, 0.3279], ["Ni", "2a", 0.7146, 0, 0.9265]], "relaxed_in": "r²SCAN", "starting_structure": "a calculated one from the Alexandria database"}, "ground_state": {"method": "r²SCAN", "program": "dft", "energy_above_hull_meV_per_atom": 76}, "notes_on_the_results": {"notes": ["By their coarse meshes of k-points, the list's energies can be several meV off.", "The polarisation is averaged over about 0.1 eV, and is negative since it favours the minority spin.", "The crystal lies 76 meV per atom above another structure of this formula, a measured one (COD 9010017) in space group P4/mmm.", "This is the lowest state found from 26 collinear starts. The list's distances and energies, per Fe or Ni atom, are from rougher runs with fewer k-points, on the structure relaxed from parallel spins. With the two compared states relaxed and with the full k-points, the best other state lies 55 meV per Fe or Ni atom higher. The list leaves out further states, from +95 up."]}}